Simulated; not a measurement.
{"formula": "K3Ba2CeO6", "space_group": "C2/m", "property": "plasma frequency and Fermi velocity", "method": {"name": "r²SCAN", "program": "The DFT code and BoltzTraP2 26.3.1", "known_error": "In our tests on 28 metals, its plasma frequencies missed the measured ones by 13% in the median and were mostly too high, most of all in the magnets Fe and FeSn, at 1.7 and 2.6 times the measured."}, "notes": ["BoltzTraP2 interpolated the bands from 654 irreducible k-points. The sums over the Fermi surface are at 300 K, without spin–orbit coupling. The plasma frequency is Drude's, unscreened. All electrons are taken to have one mean free path λ, which isn't calculated. Correlations that make electrons heavier are left out.", "These are the figures of the magnetic order that is given, and can change much with that order.", "Where Ce's 4f states lie at the Fermi level, their correlation can make the real velocity and plasma frequency far lower.", "The remaining notes are on the crystal's structure and ground state.", "r²SCAN leaves the 4f electron of trivalent Ce at the Fermi level, which can make an insulator a metal. A partly filled 4f shell has several states in r²SCAN, and a calculation can end in one that is up to 0.1 eV per atom above the lowest.", "Without a U, r²SCAN can turn an insulating oxide or halide with moments into a metal.", "r²SCAN can give a metal moments that are too large, or that the real one lacks, and can choose the wrong order."], "caution": "The crystal's structure or ground state is in some doubt; see the notes after the results.", "structure": {"cell": {"a": 6.616, "b": 11.39, "c": 6.615, "beta": 110.06}, "sites": [["K", "2a", 0, 0, 0], ["K", "4g", 0, 0.3403, 0], ["Ba", "4h", 0, 0.1665, 0.5], ["Ce", "2d", 0, 0.5, 0.5], ["O", "4i", 0.2752, 0, 0.6984], ["O", "8j", 0.2098, 0.357, 0.7039]], "relaxed_in": "r²SCAN", "starting_structure": "a calculated one from the Alexandria database"}, "values": {"plasma_frequency_eV": 0.69, "rms_fermi_velocity_1e5_m_per_s": 0.61, "resistivity_times_mean_free_path_1e-16_ohm_m2": 69.9, "lowest_plasma_frequency_eV": 0.38, "highest_plasma_frequency_eV": 0.95, "resistivity_times_mean_free_path_along_best_axis_1e-16_ohm_m2": 40.2, "resistivity_times_mean_free_path_along_worst_axis_1e-16_ohm_m2": 160, "spin_polarisation_of_current_percent": -100}, "ground_state": {"method": "r²SCAN", "program": "dft", "energy_above_hull_meV_per_atom": 55, "magnetic_order": "ferromagnetic", "kind_of_order_is_decided_in_this_method": false}, "notes_on_the_results": {"notes": ["The plasma frequency is 0.95 eV along b, 0.62 at 12° from the normal to the bc plane and 0.38 at 12° from c, with a root mean square of 0.69.", "The resistivity times λ is 40.2 × 10⁻¹⁶ Ω m² along b, 84.9 at 11° from the normal to the bc plane and 160 at 11° from c, with a harmonic mean of 69.9.", "The mean plasma frequency is 0.00 eV for the majority spin and 0.69 eV for the minority spin, which add in squares. In these sums the two spins have 0.00 and 0.96 states per eV and atom. With one relaxation time, the current's spin polarisation is 100%, in favour of the minority spin.", "The remaining notes are on the crystal's structure and ground state.", "The magnetic order is undecided, since the lowest states are too close to rank with confidence.", "The ground state's Fermi level lies about 0.1 eV below a gap of about 2.6 eV, with 1 hole between them for every 12 atoms."]}, "run_times": {"this_property": ["r²SCAN single point with band energies, 5 runs (12 atoms, 8×8×8 k-mesh, spin-polarised): from 42 s (bands at 256 k-points) to 88 s (bands at 654 k-points) on 16 vCPUs (Intel Xeon), summing to 5.2 min.", "BoltzTraP2, band interpolation and Boltzmann transport, 3 runs (12 atoms, 13 bands): from 4 s (94 irreducible k-points) to 5 s (654 irreducible k-points) on 4 vCPUs (AMD EPYC), summing to 13 s.", "Together these used 84 vCPU-minutes."]}}